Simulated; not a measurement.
{"formula": "BaPdGe", "space_group": "P2_13", "property": "Bader charges", "method": {"name": "r²SCAN, with Bader's analysis of the density", "program": "our DFT code", "known_error": "In our tests on over 100 crystals, our DFT code's and VASP's mean charges of an element differed by 0.01 e in the median, and by about 0.3 e at most, in perchlorates, where our DFT code's match a calculation with all the electrons."}, "notes": ["A Bader charge is not an oxidation state: in a salt it's usually smaller, and in an alloy it also counts how the atoms share the space.", "Our own script averages the atoms' charges, and gives any maximum of the density on a bond between two like atoms of a non-metal or metalloid to those atoms.", "Electrons between the atoms, as in an electride, count as an atom's unless the density has a maximum there."], "caution": "The crystal's structure or ground state is in some doubt; see the notes after the results.", "values": {"mean_charges_e": {"Ba": 1.25, "Pd": -0.89, "Ge": -0.36}, "mean_basin_volumes_Å3": {"Ba": 28.1, "Pd": 26.0, "Ge": 24.7}}, "structure": {"cell": {"a": 6.806}, "sites": [["Ba", "4a", 0.1126, 0.1126, 0.1126], ["Pd", "4a", 0.8424, 0.8424, 0.8424], ["Ge", "4a", 0.409, 0.409, 0.409]], "relaxed_in": "r²SCAN", "starting_structure": "a calculated one, made by putting other elements into a structure from the Materials Project or the Crystallography Open Database and relaxing it with the learned potential PET-OMat"}, "ground_state": {"method": "r²SCAN", "program": "our DFT code", "energy_above_hull_meV_per_atom": 0, "magnetic_order": "none"}, "notes_on_the_results": {"notes": ["The remaining notes are on the crystal's structure and ground state.", "Learned potentials relaxed some other structures of this formula and put them higher, and DFT didn't calculate them, so one may still be lower."]}, "run_times": {"this_property": ["Our DFT code, r²SCAN single point with Bader charges (12 atoms, 250 k-points): 39 s on 4 vCPUs (AMD EPYC)."]}}